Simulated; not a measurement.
{"formula": "Sr3Ir2Ge4", "space_group": "C2/m", "property": "optical response and colour of a metal", "method": {"name": "r²SCAN", "program": "dft", "known_error": "In our tests on 21 metals, its reflectance near 633 nm missed the measured one by 4 percentage points in the median, but by 19 to 28 in copper, TiN and AuAl₂, and in an earlier test by 38 in VN."}, "notes": ["The spectrum is that of independent particles, without local fields or spin–orbit coupling. The free electrons' damping isn't calculated, but taken as 0.1 eV. The transitions between bands are smeared by 0.1 eV, and their lifetimes, which would smooth peaks and dips, are left out.", "A reflectance is a flat surface's at normal incidence, and the colour is that of its mirror reflection in daylight. They and ε are means over polarisations. The film is free-standing and has that mean ε, and the sunlight is AM1.5G. The sphere is far smaller than the wavelength, and a value for a range is a mean over photon energy. The dip is the lowest clear local minimum from 390 to 750 nm, and its place is only rough.", "The lowest plasmon is taken as the first energy at which ε₁ rises through zero with an ε₂ under 2, or under 5 if that zero is sharp. The strongest peak of energy loss can lie far higher. Over 8 eV ε₁ often grazes zero, so the plasmon can be many eV wide, and another zero could have counted. Its energy hasn't been tested against measurement."], "structure": {"cell": {"a": 12.059, "b": 4.093, "c": 8.986, "beta": 97.14}, "sites": [["Sr", "2a", 0, 0, 0], ["Sr", "4i", 0.3355, 0, 0.3429], ["Ir", "4i", 0.387, 0, 0.7239], ["Ge", "4i", 0.0581, 0, 0.3769], ["Ge", "4i", 0.2743, 0, 0.9281]], "relaxed_in": "r²SCAN", "starting_structure": "a calculated one from the Alexandria database"}, "values": {"unscreened_plasma_energy_of_free_electrons_eV": 3.45, "least_unscreened_plasma_energy_over_polarisations_eV": 1.19, "polarisation_of_plasmon_and_onset": "in the direction in which the crystal conducts best", "lowest_plasmon_eV": 13.68, "interband_onset_eV": null, "reflectance_percent": {"450 nm": 39, "550 nm": 40, "633 nm": 40, "650 nm": 39}, "permittivity_at_633_nm": {"ε1": 3.2, "ε2": 10}, "dip_in_reflectance": {"wavelength_nm": 420, "reflectance_percent": 37}, "interband_ε2": {"0.5 eV": 47, "0.75 eV": 27, "1 eV": 14, "1.25 eV": 9.9, "1.5 eV": 8.3, "2 eV": 10, "3 eV": 9.9, "5 eV": 5.5}, "colour_CIELAB": {"L*": 70, "a*": -2, "b*": 2, "C*": 2}, "sunlight_absorbed_by_an_opaque_piece_percent": 53, "daylight_through_a_10_nm_film_percent": 41, "width_of_hyperbolic_range_eV": 0.56, "absorption_of_a_small_sphere_in_water_um2_per_um3": {"400 to 700 nm": 16, "700 to 1350 nm": 7.5}, "mean_interband_ε2_from_800_to_2500_nm": 19}, "ground_state": {"method": "r²SCAN", "program": "dft", "energy_above_hull_meV_per_atom": 76, "magnetic_order": "none"}, "notes_on_the_results": {"notes": ["The free electrons' plasma energy is 3.45 eV (4.8 along b, 3.3 at 31° from c and 1.2 at 38° from a). The plasmon is given for light polarised in the direction in which the crystal conducts best. That polarisation's ε₁ first rises through zero at 1.74 eV, but with an ε₂ of 12 that is too damped to count as a plasmon. The lowest zero that is sharp, or has little loss, is the plasmon at 13.68 eV.", "Up to 8 eV, the mean ε₂ of the transitions between bands has a local peak of 12 at 3.2 eV. For light polarised in the direction in which the crystal conducts best, the ε₂ of the transitions between bands is already over 1 at 0.3 eV, the lowest energy that is looked at, so no onset is given. A clear window, in which it stays under 1 just above the plasmon, is looked for only where the plasmon lies under 5 eV.", "At 633 nm, by axis, ε is 0.36 + 10i at 38° from c, 0.46 + 15i along b and 8.8 + 4.7i at 45° from a. Depending on the polarisation, the reflectance runs from 28 to 49%, a contrast of 20 points by the unrounded values.", "The absorption of a small sphere of it in water has no strong, clear peak between 0.5 and 5 eV, but rises to 71 μm² per μm³ by 5 eV. The sphere's plasmon needs ε₁ near −3.5 and a small ε₂.", "From 0.82 eV to 1.38 eV the crystal is hyperbolic: ε₁ is negative for one polarisation and positive for another, and in both larger in size than ε₂. The loss matters least at 0.93 eV, where ε is −35 + 20i along b and 6.0 + 3.4i at 38° from a. Its lower end is set by the positive ε₁, and just beyond it ε is 4.6 + 4.6i at 39° from a. Its upper end is set by the negative ε₁, and just beyond it ε is −11 + 11i along b."]}, "run_times": {"this_property": ["r²SCAN single point with independent-particle optics (9 atoms, 324 k-points, 149 bands, k·p interpolation between the k-points): 67 s on 16 vCPUs (Intel Xeon)."]}}